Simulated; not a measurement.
{"material": "amorphous Hf₀.₆Tb₀.₄O₁.₈ on monolayer WSe₂", "family": "amorphous insulators on monolayer channels", "design": {"channel": "WSe2", "host": "Hf", "guest": "Tb", "share": 0.4, "nitrogen": 0}, "what": "one periodic stack of amorphous Hf₀.₆Tb₀.₄O₁.₈ and monolayer WSe₂, with two interfaces", "formula": "Hf24Tb16W12H8O76Se24", "method": "A stack is periodic, with one perfect trigonal prismatic sheet of 12 formula units between the two faces of a film of the insulator. The film was melted and quenched alone by the learned potential PET-MAD, with every mass set to 25 u, and four hydrogens on each face, which extra anions balance (two H₂O in an oxide). Restraints kept it within 21 Å, the anions apart, and each hydrogen on an anion near its face. That potential, with D3's dispersion, laid the sheet on the film and set the stack's height. Then r²SCAN+rVV10 relaxed its atoms for up to about eight steps at Γ, and r²SCAN at one other k-point lined up the sheet and the film's middle by the potentials at their atoms. The insulator's edges are medians over 6 cells of the glass alone, which PET-MAD quenched and r²SCAN relaxed. They are from PBE0 with 1/ε∞ of exact exchange, in one snapshot of PET-MAD's zero-point and 300 K vibrations. The sheet is cut from the 2H crystal, as r²SCAN+rVV10 relaxes that. Its edges are the free sheet's in HSE06, each moved as spin–orbit coupling moves r²SCAN's. The code is our DFT code, but for the crystal, the spin–orbit shifts and the glass's ε∞, which are VASP's.", "check_against_measurements": {"summary": "This method failed its check, against 20 barriers for holes by photoemission on MoS₂ and WS₂ of one or more layers. A change of insulator was 1.31 eV off (root mean square), where 0.5 was allowed and predicting no change gives 1.28. The values were 1.0 eV off, and the worst, one each of TiO₂ and ZnO, 2.5 eV. Three changes of channel on silica were 0.95 eV off, against 0.57. Six conduction edges by internal photoemission were from 0.4 eV too low to 1.4 eV too high. These figures are from before hydrogen was tethered to the anions in the melt. The channel's gap, which the barrier for electrons subtracts, is unchecked, as are the density, the permittivity and the bonds.", "properties": {}}, "known_limit": "Where our DFT code holds a lanthanide's 4f shell in the core, it uses pslibrary's PAW files with an added f projector. That projector was set by agreement with VASP, so a repeat in VASP isn't wholly independent.", "caveats": ["The barriers rest on the dipoles of the film's faces, which the potential and the assumed amount of hydrogen set, and the standard errors leave that out. The potential feels no long-range field, and nothing keeps a film unpolarised. So a stack's barriers are for the film's middle, between faces whose own can differ by 2 eV. An insulator that is grown on a sheet may meet it quite differently, and its screening of the sheet's gap isn't included.", "A stack has a gap if r²SCAN gives it over 0.3 eV at its one k-point. The others are averaged in, and the mean is unsound if they are the majority.", "The learned potential treated Tb as Y. DFT has Tb with its 4f shell in the core, so the edges leave out any 4f levels.", "By our own rule, a cell is partly crystallised if its cations' strongest Bragg peak is over half a perfect crystal's. Glassy ones have 0.15 to 0.4 of it, and some lie between.", "The hybrid's gaps of these glasses can miss those of real films by about 2 eV either way. Silica's is 9.9 eV against a measured 8.9 (Afanas'ev and Stesmans, 2000).", "The quick quench leaves defects in some films, such as molecules of water, or silicon with under four anions."], "this_stack": {"electron_barrier_ev": 2.923, "hole_barrier_ev": 1.33, "r2scan_gap_at_one_k_point_ev": 1.993}, "mean_of_all_stacks": {"electron_barrier_ev": 2.242, "hole_barrier_ev": 2.011, "percent_with_a_gap": 100.0}, "partly_crystallised": false, "strongest_bragg_peak_of_the_cations": 0.324, "closest_pair_across_without_hydrogen": {"atoms": "Se–O", "angstrom": 2.95}, "hydrogens_on_no_anion": 0, "oxygens_with_two_or_more_hydrogens": 1, "quench_ps": 13.8, "structure_from_learned_potential": {"lattice_angstrom": [[11.424, 0.0, 0.0], [-5.712, 9.894, 0.0], [0.0, 0.0, 24.423]], "sites_fractional": [["W", 0.1595, 0.6517, 0.0716], ["Se", 0.826, 0.3164, 0.0046], ["Se", 0.8266, 0.3153, 0.14], ["W", 0.3255, 0.9832, 0.072], ["Se", 0.9912, 0.649, 0.004], ["Se", 0.9941, 0.6503, 0.1408], ["W", 0.1589, 0.1475, 0.0718], ["Se", 0.8261, 0.8158, 0.0043], ["Se", 0.826, 0.8162, 0.1408], ["W", 0.3272, 0.4817, 0.0719], ["Se", 0.9925, 0.149, 0.0042], ["Se", 0.9924, 0.148, 0.1397], ["W", 0.4922, 0.8157, 0.072], ["Se", 0.1601, 0.4831, 0.0042], ["Se", 0.1616, 0.4856, 0.1388], ["W", 0.4893, 0.3126, 0.0731], ["Se", 0.1586, 0.9814, 0.0036], ["Se", 0.1591, 0.9822, 0.1407], ["W", 0.6594, 0.6508, 0.0726], ["Se", 0.3259, 0.3146, 0.0039], ["Se", 0.3226, 0.313, 0.1403], ["W", 0.826, 0.9818, 0.0722], ["Se", 0.4933, 0.6492, 0.0039], ["Se", 0.4925, 0.6495, 0.1399], ["W", 0.6588, 0.1488, 0.0727], ["Se", 0.3266, 0.817, 0.0036], ["Se", 0.326, 0.8174, 0.1395], ["W", 0.8278, 0.4836, 0.073], ["Se", 0.4931, 0.1493, 0.0043], ["Se", 0.4924, 0.1478, 0.1409], ["W", 0.9927, 0.8158, 0.0725], ["Se", 0.6576, 0.4803, 0.0067], ["Se", 0.6575, 0.4828, 0.1401], ["W", 0.9931, 0.3158, 0.0721], ["Se", 0.6598, 0.9827, 0.0042], ["Se", 0.6588, 0.9809, 0.1402], ["O", 0.6787, 0.1062, 0.2624], ["O", 0.831, 0.654, 0.3009], ["O", 0.2624, 0.3809, 0.6854], ["O", 0.3242, 0.6064, 0.3485], ["O", 0.3953, 0.4407, 0.2563], ["Hf", 0.1892, 0.1906, 0.7044], ["Hf", 0.7655, 0.2343, 0.722], ["O", 0.7519, 0.6103, 0.8907], ["Hf", 0.549, 0.9881, 0.4281], ["Hf", 0.1079, 0.3812, 0.637], ["Tb", 0.912, 0.8584, 0.343], ["O", 0.214, 0.3244, 0.4672], ["Tb", 0.8391, 0.9281, 0.4705], ["O", 0.5522, 0.3702, 0.3275], ["Tb", 0.1174, 0.9952, 0.5859], ["O", 0.0534, 0.6634, 0.4874], ["Tb", 0.764, 0.7008, 0.598], ["Tb", 0.8307, 0.5071, 0.8277], ["O", 0.461, 0.9656, 0.5113], ["O", 0.0894, 0.7066, 0.6855], ["O", 0.0648, 0.5347, 0.3194], ["O", 0.1728, 0.3195, 0.3329], ["O", 0.7608, 0.3248, 0.7862], ["O", 0.4426, 0.3944, 0.595], ["Tb", 0.0857, 0.5532, 0.7434], ["O", 0.213, 0.5877, 0.4393], ["Hf", 0.0338, 0.8182, 0.7313], ["O", 0.5471, 0.8764, 0.3601], ["O", 0.6341, 0.4939, 0.4826], ["Tb", 0.2548, 0.5161, 0.2682], ["O", 0.0328, 0.078, 0.5205], ["Tb", 0.6199, 0.5377, 0.2696], ["O", 0.3073, 0.1608, 0.3869], ["Tb", 0.5408, 0.331, 0.6488], ["O", 0.9835, 0.6598, 0.7807], ["O", 0.2302, 0.0047, 0.5029], ["O", 0.0029, 0.3313, 0.4129], ["O", 0.2305, 0.9259, 0.7586], ["Hf", 0.5252, 0.818, 0.5434], ["O", 0.817, 0.5499, 0.5714], ["O", 0.7525, 0.3613, 0.6656], ["O", 0.2717, 0.8283, 0.3097], ["Hf", 0.224, 0.4345, 0.4013], ["O", 0.8481, 0.9947, 0.3054], ["O", 0.3734, 0.8684, 0.6691], ["Hf", 0.4634, 0.1435, 0.5334], ["O", 0.8611, 0.7296, 0.6828], ["O", 0.019, 0.0062, 0.4127], ["O", 0.5542, 0.095, 0.7108], ["O", 0.2416, 0.4559, 0.573], ["O", 0.7531, 0.0867, 0.4291], ["Hf", 0.8743, 0.0728, 0.5957], ["O", 0.7962, 0.4703, 0.4114], ["O", 0.8856, 0.8594, 0.772], ["O", 0.8747, 0.0448, 0.871], ["O", 0.3713, 0.1041, 0.6083], ["O", 0.7435, 0.779, 0.4033], ["O", 0.307, 0.8798, 0.4174], ["O", 0.1447, 0.9968, 0.677], ["O", 0.5399, 0.8071, 0.4588], ["Hf", 0.2108, 0.7146, 0.6264], ["Tb", 0.3194, 0.2562, 0.3029], ["Hf", 0.8128, 0.2888, 0.4327], ["O", 0.0381, 0.3222, 0.2486], ["O", 0.7256, 0.9648, 0.5397], ["O", 0.5994, 0.7831, 0.7327], ["O", 0.9756, 0.3541, 0.7035], ["Hf", 0.838, 0.5849, 0.4887], ["Tb", 0.935, 0.2104, 0.324], ["O", 0.7433, 0.0656, 0.6507], ["Hf", 0.3477, 0.0241, 0.6974], ["O", 0.1552, 0.8263, 0.5794], ["O", 0.4094, 0.1261, 0.2786], ["Tb", 0.4234, 0.4514, 0.5148], ["O", 0.0473, 0.5227, 0.5995], ["O", 0.2353, 0.5803, 0.6748], ["Hf", 0.8897, 0.5335, 0.3364], ["O", 0.8534, 0.7605, 0.5096], ["Hf", 0.5786, 0.9232, 0.6908], ["O", 0.6074, 0.7, 0.3077], ["Hf", 0.3176, 0.0004, 0.3451], ["Hf", 0.1948, 0.6921, 0.3702], ["Hf", 0.2282, 0.8238, 0.5021], ["O", 0.7582, 0.0629, 0.756], ["Tb", 0.103, 0.4872, 0.5142], ["Hf", 0.1793, 0.13, 0.4593], ["Hf", 0.5461, 0.703, 0.3864], ["O", 0.8994, 0.9145, 0.6072], ["O", 0.7438, 0.408, 0.2587], ["O", 0.0742, 0.1569, 0.7688], ["Tb", 0.6258, 0.8961, 0.2785], ["O", 0.4352, 0.5033, 0.4139], ["O", 0.3789, 0.2167, 0.711], ["O", 0.4058, 0.7393, 0.2451], ["O", 0.0238, 0.7074, 0.374], ["O", 0.1434, 0.0016, 0.3041], ["O", 0.6033, 0.1972, 0.458], ["O", 0.9369, 0.2749, 0.5817], ["O", 0.63, 0.2665, 0.5725], ["O", 0.3037, 0.7194, 0.5475], ["O", 0.028, 0.4838, 0.831], ["O", 0.5483, 0.6558, 0.5529], ["O", 0.7937, 0.2988, 0.3464], ["O", 0.6854, 0.5645, 0.7933], ["Hf", 0.7077, 0.6875, 0.7347], ["Tb", 0.5453, 0.3445, 0.4189], ["Tb", 0.4237, 0.561, 0.6386], ["O", 0.3973, 0.2502, 0.4899], ["O", 0.5194, 0.0936, 0.3634], ["Hf", 0.8911, 0.0293, 0.7922], ["O", 0.0662, 0.1756, 0.6383], ["O", 0.5336, 0.801, 0.626], ["O", 0.6042, 0.5631, 0.6706], ["O", 0.8731, 0.4002, 0.5029], ["Hf", 0.8315, 0.3855, 0.5899], ["Hf", 0.6138, 0.2137, 0.2969], ["H", 0.983, 0.3131, 0.2173], ["H", 0.3573, 0.7816, 0.2613], ["H", 0.1431, 0.9673, 0.2679], ["H", 0.7944, 0.4083, 0.227], ["H", 0.926, 0.0468, 0.9024], ["H", 0.6922, 0.5784, 0.922], ["H", 0.0163, 0.3978, 0.842], ["H", 0.6996, 0.6056, 0.856]]}, "structure_after_r2scan": {"lattice_angstrom": [[11.424, 0.0, 0.0], [-5.712, 9.894, 0.0], [0.0, 0.0, 24.423]], "sites_fractional": [["W", 0.1239, 0.614, 0.0727], ["Se", 0.7906, 0.2785, 0.0057], ["Se", 0.7906, 0.2774, 0.1424], ["W", 0.2902, 0.945, 0.0732], ["Se", 0.955, 0.6111, 0.005], ["Se", 0.9586, 0.6125, 0.1425], ["W", 0.1223, 0.111, 0.0742], ["Se", 0.7897, 0.7784, 0.0052], ["Se", 0.7895, 0.778, 0.1429], ["W", 0.2919, 0.4448, 0.0737], ["Se", 0.9564, 0.1115, 0.0059], ["Se", 0.9558, 0.1106, 0.1428], ["W", 0.4551, 0.7774, 0.0729], ["Se", 0.124, 0.4447, 0.0054], ["Se", 0.1262, 0.449, 0.141], ["W", 0.4532, 0.2747, 0.0751], ["Se", 0.122, 0.9444, 0.0055], ["Se", 0.1234, 0.9442, 0.1423], ["W", 0.6227, 0.6131, 0.0737], ["Se", 0.2895, 0.2766, 0.0057], ["Se", 0.2873, 0.2764, 0.1431], ["W", 0.7899, 0.9444, 0.0739], ["Se", 0.4567, 0.611, 0.0045], ["Se", 0.4569, 0.6136, 0.1417], ["W", 0.6231, 0.112, 0.0742], ["Se", 0.2899, 0.7793, 0.004], ["Se", 0.2899, 0.7792, 0.1414], ["W", 0.7918, 0.4451, 0.0745], ["Se", 0.4571, 0.1123, 0.0055], ["Se", 0.4559, 0.1091, 0.1431], ["W", 0.9554, 0.7772, 0.074], ["Se", 0.6208, 0.4419, 0.0082], ["Se", 0.6222, 0.4454, 0.1421], ["W", 0.9571, 0.278, 0.0741], ["Se", 0.6238, 0.9458, 0.0054], ["Se", 0.6213, 0.9428, 0.1416], ["O", 0.6693, 0.1073, 0.2569], ["O", 0.8419, 0.6619, 0.2991], ["O", 0.2751, 0.3946, 0.6842], ["O", 0.3341, 0.616, 0.3474], ["O", 0.3978, 0.4446, 0.2542], ["Hf", 0.2003, 0.2038, 0.7025], ["Hf", 0.7813, 0.2493, 0.7191], ["O", 0.7105, 0.5639, 0.8928], ["Hf", 0.5662, 0.0033, 0.428], ["Hf", 0.1227, 0.3957, 0.6354], ["Tb", 0.9202, 0.8664, 0.341], ["O", 0.2282, 0.3387, 0.4681], ["Tb", 0.847, 0.942, 0.4694], ["O", 0.5596, 0.3798, 0.3266], ["Tb", 0.1251, 0.0059, 0.584], ["O", 0.067, 0.6748, 0.4857], ["Tb", 0.7725, 0.7138, 0.5973], ["Tb", 0.8429, 0.5192, 0.8284], ["O", 0.4734, 0.9787, 0.5101], ["O", 0.101, 0.7202, 0.6851], ["O", 0.08, 0.5496, 0.3164], ["O", 0.1846, 0.3301, 0.337], ["O", 0.782, 0.3429, 0.7838], ["O", 0.4583, 0.4116, 0.5962], ["Tb", 0.0963, 0.5659, 0.7433], ["O", 0.2391, 0.6102, 0.4403], ["Hf", 0.0462, 0.8325, 0.7305], ["O", 0.556, 0.8858, 0.3602], ["O", 0.6479, 0.5078, 0.4831], ["Tb", 0.2497, 0.5138, 0.2697], ["O", 0.0421, 0.0915, 0.5184], ["Tb", 0.6256, 0.544, 0.2689], ["O", 0.3193, 0.1707, 0.3877], ["Tb", 0.555, 0.3455, 0.6505], ["O", 0.9938, 0.6743, 0.7803], ["O", 0.2335, 0.0123, 0.4991], ["O", 0.021, 0.3575, 0.4195], ["O", 0.2433, 0.9384, 0.7574], ["Hf", 0.5383, 0.8341, 0.5431], ["O", 0.832, 0.5667, 0.5708], ["O", 0.769, 0.3794, 0.665], ["O", 0.2866, 0.8412, 0.3094], ["Hf", 0.2424, 0.4522, 0.4031], ["O", 0.8482, 0.996, 0.3046], ["O", 0.387, 0.8822, 0.6679], ["Hf", 0.4771, 0.1571, 0.5337], ["O", 0.8737, 0.7464, 0.6817], ["O", 0.0245, 0.0389, 0.4074], ["O", 0.5677, 0.1138, 0.7085], ["O", 0.2571, 0.4716, 0.5723], ["O", 0.772, 0.1045, 0.4228], ["Hf", 0.8858, 0.0903, 0.5941], ["O", 0.8068, 0.4814, 0.4099], ["O", 0.8987, 0.875, 0.7715], ["O", 0.8873, 0.0618, 0.8694], ["O", 0.3808, 0.1158, 0.607], ["O", 0.7569, 0.7869, 0.4029], ["O", 0.3207, 0.892, 0.4167], ["O", 0.1558, 0.0097, 0.6758], ["O", 0.5653, 0.8262, 0.4586], ["Hf", 0.2217, 0.7276, 0.6256], ["Tb", 0.3261, 0.262, 0.3029], ["Hf", 0.8243, 0.3069, 0.4325], ["O", 0.0349, 0.3091, 0.2557], ["O", 0.7374, 0.9875, 0.5378], ["O", 0.6105, 0.7962, 0.7308], ["O", 0.9895, 0.3673, 0.7018], ["Hf", 0.8513, 0.5997, 0.4881], ["Tb", 0.9485, 0.2043, 0.3371], ["O", 0.7582, 0.088, 0.6498], ["Hf", 0.3594, 0.0375, 0.6958], ["O", 0.1669, 0.8387, 0.5781], ["O", 0.4227, 0.1376, 0.279], ["Tb", 0.4351, 0.4649, 0.516], ["O", 0.0607, 0.5377, 0.5985], ["O", 0.2482, 0.5943, 0.6739], ["Hf", 0.904, 0.545, 0.3349], ["O", 0.8703, 0.7773, 0.5087], ["Hf", 0.5929, 0.9407, 0.6902], ["O", 0.6161, 0.7074, 0.308], ["Hf", 0.3326, 0.0124, 0.3458], ["Hf", 0.2101, 0.7052, 0.3696], ["Hf", 0.2406, 0.836, 0.5014], ["O", 0.769, 0.0749, 0.754], ["Tb", 0.1127, 0.4958, 0.5121], ["Hf", 0.1881, 0.1436, 0.458], ["Hf", 0.5608, 0.7153, 0.3869], ["O", 0.9067, 0.9298, 0.6055], ["O", 0.7534, 0.4164, 0.2576], ["O", 0.0862, 0.1706, 0.7672], ["Tb", 0.6274, 0.9016, 0.2777], ["O", 0.4505, 0.5152, 0.4133], ["O", 0.3889, 0.2287, 0.7108], ["O", 0.4064, 0.7365, 0.2422], ["O", 0.0358, 0.7166, 0.3735], ["O", 0.1548, 0.0101, 0.3046], ["O", 0.6188, 0.2097, 0.4581], ["O", 0.9532, 0.2927, 0.5786], ["O", 0.642, 0.2812, 0.5727], ["O", 0.3195, 0.7354, 0.5482], ["O", 0.0462, 0.5058, 0.833], ["O", 0.5616, 0.6722, 0.5527], ["O", 0.8111, 0.3089, 0.3453], ["O", 0.6988, 0.581, 0.7933], ["Hf", 0.7209, 0.703, 0.7343], ["Tb", 0.5549, 0.3566, 0.4191], ["Tb", 0.4381, 0.5791, 0.6395], ["O", 0.4083, 0.2612, 0.4907], ["O", 0.5339, 0.1066, 0.364], ["Hf", 0.9034, 0.0439, 0.7905], ["O", 0.0788, 0.1896, 0.6364], ["O", 0.5567, 0.8231, 0.6249], ["O", 0.6175, 0.575, 0.6716], ["O", 0.881, 0.4158, 0.503], ["Hf", 0.8455, 0.4026, 0.5891], ["Hf", 0.627, 0.2241, 0.297], ["H", 0.9664, 0.287, 0.2283], ["H", 0.361, 0.7826, 0.2579], ["H", 0.1554, 0.9697, 0.2698], ["H", 0.8078, 0.416, 0.2275], ["H", 0.9315, 0.0503, 0.9005], ["H", 0.631, 0.5004, 0.9126], ["H", 0.0416, 0.4238, 0.8459], ["H", 0.6808, 0.5795, 0.8546]]}, "definitions": "The barrier for holes is the channel's valence edge less the insulator's, and that for electrons is the insulator's conduction edge less the channel's. By our own rule, the glass's valence edge passes over one filled level for every 20 anions, which in oxides usually puts it 0.2 to 0.7 eV under the highest, and with nitrogen can put it further. Its conduction edge passes over up to as many empty levels that are spread over fewer than ten atoms.", "run_times": ["r²SCAN and HSE06 on the channel in our DFT code, 2 runs (3 to 12 atoms): 24 to 45 s each on 16 vCPUs (AMD EPYC, Intel Xeon).", "melt, quench and vibrations of the glass with PET-MAD, 6 runs (98 atoms): 1,477 to 5,778 s each on 4 vCPUs (AMD EPYC).", "r²SCAN relaxation of the glass in our DFT code, 6 runs (98 atoms): 142 to 826 s each on 16 vCPUs (AMD EPYC, Intel Xeon).", "levels of the glass in our DFT code, once with HSE06 and twice with dielectric-dependent PBE0, 6 runs (98 atoms): 425 to 675 s each on 16 vCPUs (AMD EPYC).", "melt and quench of the film with PET-MAD, 16 runs (124 atoms): 1,790 to 3,581 s each on 4 vCPUs (AMD EPYC).", "relaxation of the sheet on the film with PET-MAD and D3, 16 runs (160 atoms): 363 to 1,003 s each on 4 vCPUs (AMD EPYC).", "r²SCAN+rVV10 relaxation of the stack in our DFT code, 16 runs (160 atoms): 100 to 178 s each on 16 vCPUs (AMD EPYC, Intel Xeon)."]}